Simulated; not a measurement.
{"formula": "Sr2V3O9", "space_group": "P2_1/c", "property": "electric field gradients and quadrupole couplings", "method": {"name": "r²SCAN+U (U = 1 eV on V)", "program": "dft", "known_error": "In our tests on 74 crystals, none a known magnet or with a U, 83 quadrupole couplings lay typically 10% from the measured ones, but small ones can be far off, and in four salts with nearly degenerate d orbitals Fe's Mössbauer splittings were mostly 1.6 to 3 times too large."}, "notes": ["The gradients are for atoms at rest. Vzz is the tensor's principal value of largest size. A coupling is the size of eQVzz/h, for the isotope's tabulated quadrupole moment Q (Stone, IAEA, INDC(NDS)-0833, 2021). A site's number counts its element's sites in the structure's order.", "The gradients are those of the magnetic state, whose order, uneven filling of the orbitals or slight distortion can give a site a gradient or an asymmetry that the structure's symmetry forbids. Where it makes a site's atoms differ, the largest is given. An NQR line leaves out the hyperfine field of that order, which would split it.", "The remaining notes are on the crystal's structure and ground state.", "r²SCAN+U can choose the wrong magnetic order, or give one to a crystal that really has none.", "A U can give moments to a compound with one d electron that really has none, as it does the metal SrVO₃, and VO₂, whose ions really pair."], "caution": "Some of these results are doubtful; see the notes after them.", "structure": {"cell": {"a": 6.96, "b": 16.252, "c": 7.291, "beta": 116.02}, "sites": [["Sr", "4e", 0.2479, 0.1254, 0.5004], ["Sr", "4e", 0.2497, 0.5483, 0.4968], ["V", "4e", 0.2492, 0.579, 0.9988], ["V", "4e", 0.25, 0.7445, 0.717], ["V", "4e", 0.2511, 0.1601, 0.0014], ["O", "4e", 0.0527, 0.2232, 0.8328], ["O", "4e", 0.0537, 0.5192, 0.8362], ["O", "4e", 0.1419, 0.0973, 0.1154], ["O", "4e", 0.1546, 0.6403, 0.1405], ["O", "4e", 0.2427, 0.7126, 0.4993], ["O", "4e", 0.3492, 0.6384, 0.8587], ["O", "4e", 0.3638, 0.0989, 0.8878], ["O", "4e", 0.4399, 0.518, 0.1626], ["O", "4e", 0.444, 0.2257, 0.1688]], "relaxed_in": "r²SCAN+U (U = 1 eV on V)", "starting_structure": "a calculated one from the Alexandria database"}, "values": {"sites": {"Sr1": {"Vzz_1e21_V_per_m2": -8.06, "asymmetry": 0.14, "isotope": "87Sr", "quadrupole_coupling_size_MHz": 59.5, "highest_NQR_line_MHz": 9.9}, "Sr2": {"Vzz_1e21_V_per_m2": 5.81, "asymmetry": 0.52, "isotope": "87Sr", "quadrupole_coupling_size_MHz": 42.8, "highest_NQR_line_MHz": 6.98}, "V1": {"Vzz_1e21_V_per_m2": -2.06, "asymmetry": 0.23, "Vzz_axis": "at 42° to its shortest bond (to O)", "isotope": "51V", "quadrupole_coupling_size_MHz": 2.59, "highest_NQR_line_MHz": 0.553}, "V2": {"Vzz_1e21_V_per_m2": 5.77, "asymmetry": 0.24, "Vzz_axis": "towards a neighbouring O", "isotope": "51V", "quadrupole_coupling_size_MHz": 7.26, "highest_NQR_line_MHz": 1.55}, "V3": {"Vzz_1e21_V_per_m2": 3.03, "asymmetry": 0.19, "Vzz_axis": "at 61° to its shortest bond (to O)", "isotope": "51V", "quadrupole_coupling_size_MHz": 3.81, "highest_NQR_line_MHz": 0.814}, "O1": {"Vzz_1e21_V_per_m2": 3.41, "asymmetry": 0.13, "isotope": "17O", "quadrupole_coupling_size_MHz": 2.11, "highest_NQR_line_MHz": 0.631}, "O2": {"Vzz_1e21_V_per_m2": -1.55, "asymmetry": 0.77, "isotope": "17O", "quadrupole_coupling_size_MHz": 0.96, "highest_NQR_line_MHz": 0.264}, "O3": {"Vzz_1e21_V_per_m2": 1.62, "asymmetry": 0.8, "isotope": "17O", "quadrupole_coupling_size_MHz": 1.01, "highest_NQR_line_MHz": 0.275}, "O4": {"Vzz_1e21_V_per_m2": 3.56, "asymmetry": 0.7, "isotope": "17O", "quadrupole_coupling_size_MHz": 2.2, "highest_NQR_line_MHz": 0.612}, "O5": {"Vzz_1e21_V_per_m2": 1.01, "asymmetry": 0.48, "isotope": "17O", "quadrupole_coupling_size_MHz": 0.628, "highest_NQR_line_MHz": 0.181}, "O6": {"Vzz_1e21_V_per_m2": 3.84, "asymmetry": 0.5, "isotope": "17O", "quadrupole_coupling_size_MHz": 2.38, "highest_NQR_line_MHz": 0.683}, "O7": {"Vzz_1e21_V_per_m2": 1.5, "asymmetry": 0.6, "isotope": "17O", "quadrupole_coupling_size_MHz": 0.926, "highest_NQR_line_MHz": 0.262}, "O8": {"Vzz_1e21_V_per_m2": -1.52, "asymmetry": 0.76, "isotope": "17O", "quadrupole_coupling_size_MHz": 0.942, "highest_NQR_line_MHz": 0.259}, "O9": {"Vzz_1e21_V_per_m2": 3.69, "asymmetry": 0.09, "isotope": "17O", "quadrupole_coupling_size_MHz": 2.28, "highest_NQR_line_MHz": 0.684}}}, "ground_state": {"method": "r²SCAN+U", "program": "dft", "energy_above_hull_meV_per_atom": 0, "magnetic_order": "antiferromagnetic"}, "notes_on_the_results": {"notes": ["By Löwdin's projections, V1's d orbitals hold 3.27 electrons, and dxy + dx²−y² − (dxz + dyz)/2 − dz² is −0.11, with z along the axis of Vzz; V2's d orbitals hold 3.17 electrons, and dxy + dx²−y² − (dxz + dyz)/2 − dz² is +0.43, with z along the axis of Vzz; V3's d orbitals hold 3.26 electrons, and dxy + dx²−y² − (dxz + dyz)/2 − dz² is +0.05, with z along the axis of Vzz. These counts move charge from anions to cations, so they compare only between sites with like neighbours, and to about 0.03 electron. A positive imbalance makes Vzz more positive, but uneven p orbitals, which aren't counted, often outweigh it.", "Where the asymmetry is near 1, Vzz's sign and axis say little.", "The remaining notes are on the crystal's structure and ground state.", "The electrons with a U may settle in several states, and this is the lowest that a search found in this cell."]}, "run_times": {"this_property": ["r²SCAN+U single point with electric field gradients (112 atoms, 36 k-points, spin-polarised): 3.2 min on 32 vCPUs (AMD EPYC).", "r²SCAN+U single point (112 atoms, 36 k-points, spin-polarised): 4.5 min on 32 vCPUs (AMD EPYC).", "Together these used 4.1 vCPU-hours."]}}